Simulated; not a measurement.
{"formula": "Sr2CaAlO", "space_group": "P4/mmm", "property": "magnetic ground state among collinear orders", "method": {"name": "r²SCAN+rVV10", "program": "dft", "known_error": "On metals with no moment on V to Ni or in an f shell in our tests, it told rightly whether a magnet has a net moment or is an antiferromagnet in 4 of 7, gave moments to 7 of 18 that have no magnetic order, and made weak magnets' moments several times too large. Its competing phases and elements may have used any of our builds. Put on one zero, their energies agreed within 0.13 meV per atom in nine of ten, but about one magnetic run in fifty ended in another state."}, "notes": ["The moments are spins alone, and a site's is that within a sphere whose radius is about 0.4 of its atom's shortest bond."], "caution": "Some of these results are doubtful; see the notes after them.", "structure": {"cell": {"a": 5.246, "c": 4.662}, "sites": [["Sr", "2e", 0, 0.5, 0.5], ["Ca", "1a", 0, 0, 0], ["Al", "1c", 0.5, 0.5, 0], ["O", "1b", 0, 0, 0.5]], "relaxed_in": "r²SCAN+rVV10", "starting_structure": "a calculated one from the Alexandria database"}, "values": {"magnetic_order": "antiferromagnetic", "kind_of_order_is_decided_in_this_method": true, "net_moment_μB_per_formula_unit": 0.0, "site_moments_μB": {"Al": [0.17, -0.17]}, "list_of_orders": [{"order": "the ground state's order (spins opposed in all of the Al–Al pairs at 4.66 Å)", "energy_meV_per_magnetic_atom": -3.3}, {"order": "no moments", "energy_meV_per_magnetic_atom": 0}]}, "ground_state": {"method": "r²SCAN+rVV10", "program": "dft", "energy_above_hull_meV_per_atom": 74}, "notes_on_the_results": {"notes": ["By their coarse meshes of k-points, the list's energies can be several meV off.", "Spins are opposed in all of the Al–Al pairs at 4.66 Å and in none at 5.25 Å. The spins form alternating (001) layers, 4.7 Å apart. Only some starts reach its moments, and DFT often gives such a metal moments that the real one lacks, so this one's may not be real.", "This is the lowest state found from seven collinear starts. The list's distances and energies, per Al, are from rougher runs with fewer k-points, on the structure relaxed from parallel spins. With the full k-points, and relaxed only where that promised a gain, this state lies 7.0 meV per Al below the state without moments. Relaxing this order promised next to no gain, so its structure is the one to which the parallel start relaxed."]}}